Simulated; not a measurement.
{"title": "A matched pair for the selective deposition of Mo: Mo(CO)₆, with EtOH as the inhibitor, on Mo(110) and on SiO₂", "precursor": "Mo(CO)₆ [hexacarbonylmolybdenum]", "inhibitor": "EtOH [ethanol]", "co-reactant": "H₂ [hydrogen]", "series": ["Selective deposition: each precursor, after EtOH [ethanol], on two surfaces. The first is bare Mo(110), and the second is amorphous SiO₂ with 4.1 OH per nm²", "Selective deposition: Mo(CO)₆ [hexacarbonylmolybdenum], after each inhibitor, on two surfaces. The first is bare Mo(110), and the second is amorphous SiO₂ with 4.1 OH per nm²"], "method": "Plane-wave PAW DFT, on periodic slabs. Learned potentials quenched any glass and proposed the poses and paths, and r²SCAN+rVV10 refined the lowest, so it gives the structures, bond lengths and charges. The other functionals' energies are single points on those structures, with hybrids only where the slab has a gap. A lower pose or path may exist, and only a few sorts of first reaction were searched. On a layer those were up to three sorts at what is left of the surface, and one attack on the inhibitor.", "known_errors": "Such calculations failed our test of whether they predict a measured selectivity. A kinetic rule, which we fixed beforehand, turned their energies into a call of growth on one surface, on the other, or with no selectivity. It was right for 22 of 50 published cases (44%), where always saying “no selectivity” is right for 25. Of the 25 selective cases it got 6 and had 3 backwards, and it called 9 of the other 25 selective. Where all the functionals agreed it was right for 19 of 38. On 24 further cases it got 11, as does that same guess. This tests the slabs, the energies and that rule together, and says nothing of any one energy's accuracy. The simpler comparisons of rates that are given here weren't tested themselves, and neither they nor the methods' agreement should be read as a forecast of whether or where a film grows. Each surface is one small, ideal patch, which is taken to stay as it is. A rate is that of the most reactive site that was found, however scarce, so a face with few such sites can seem as reactive as one with many. Steps, grain boundaries, dirt, later reactions, the precursor's decomposition in the gas and the growth of nuclei are left out, so a ratio of first steps' rates isn't a film's selectivity. This method's transition states missed our check against measurements: r²SCAN+rVV10 put 18 of 19, mostly of small molecules on silicon and metals, lower against the gas than experiments do, and was off by 0.38 eV on average (76% of their mean size, or 3.7 decades in a rate at 250 °C), and rev-vdW-DF2 by 0.30 eV (59%). A second check judged r²SCAN+rVV10's mean errors by pass marks that we fixed beforehand. Its measurements are mostly of small molecules, and its desorptions mostly of weakly bound ones, near 200 K. The 55 free-energy barriers to desorption from metals were 22% off, mostly too high, which passes, but is no better than guessing one value for all (rev-vdW-DF2 was 30% off, mostly too low, and misses). Without Au and Ag r²SCAN+rVV10's error is 32%, which would miss. The 31 on bare oxides and graphite were 18% off, which passes (rev-vdW-DF2 was 29% off, and misses). The 20 prefactors of desorption were 1.5 decades off, mostly too high, which only just passes, but is no better than guessing one value for all. The 16 free-energy barriers to a first reaction on metals were 26% off, mostly too low, which misses (rev-vdW-DF2 was 26% off, mostly too low, and misses). The 14 free-energy barriers to a layer's decomposition on metals were 51% off, mostly too high, which misses, and is no better than guessing one value for all (rev-vdW-DF2 was 50% off, and misses). The worst was four times too high, in a perfect layer that left its fragments no free site, and 3 more layers gave no value. The 10 chances that a precursor reacts at a collision were 4.2 decades off, too high in 8, which misses, and is no better than guessing one value for all (rev-vdW-DF2 was 4.0 decades off, too high in 8, and misses). About half of those references are our estimates from the dose that saturates a face, whereas the calculation is for its best site. The 12 chances that H₂ or CH₄ reacts at a collision with a metal were 1.6 decades off, too high in 12, which passes (rev-vdW-DF2 was 1.0 decades off, too high in 10, and passes). The 43 full layers' densities were 27% off, which misses. On metals the outcome was right for 42 of 43 molecules that react on heating, and 18 of 27 that leave whole, which misses. Another 5 of its slowest cases hadn't ended. No rate was checked for a precursor of Mo, Ru or Hf, on a native oxide, or for any precursor on a layer. The SiO₂ slab isn't in its lowest form. The values here count from the slab as it was prepared, unless they say otherwise.", "definitions": "Energies are electronic ones, in eV, with no zero-point term. A binding energy, a top and a reaction energy count from the surface and the molecule apart, and are negative where they lie lower. A reaction's top is its highest saddle, or what stands in for one, and its products may lie higher still. Its barrier is that top above the whole molecule's bound state, as it's given. No barrier was searched between that state and the gas or a path's start, so the desorption barrier is taken as the binding's size. A reaction's values are those of the site where its path was followed, and its product may lie lower at another. A table of the fastest reaction's rates takes each method's own fastest at each temperature. But on a layer each reaction's way in from the gas was followed too, and gives the top where it's the harder step. A layer's loss counts from the intact layer, with any co-reactant apart. It's that of one of the better-held molecules, so a weaker one may go sooner, and the last ones later. A method that has no value for it is given r²SCAN+rVV10's in the fates. Those and the uptakes are a freshly dosed layer's, before any co-reactant. A star marks what is bound to the surface, and ·H a molecule or ligand that has taken up a hydrogen.", "rates": {"about": "Rates are by transition-state theory, from each named method's energies on r²SCAN+rVV10's structures, with a value for each temperature. The spread is the range of the methods' logarithms. rev-vdW-DF2 and optB88-vdW are close kin, so their agreement shows little. Gases are ideal, with their translation, rigid rotation, symmetry number and spin. Calculated vibrations are r²SCAN+rVV10's harmonic ones, of the whole molecule and of the surface's light atoms that it engages. A small imaginary one counts as real, and any under 50 cm⁻¹ is raised to that. Estimated vibrations come from a rule of ours, which turns a gas's rigid motions into soft vibrations and is fitted to calculated ones, so their prefactors are only typical ones. On 919 calculated states, most of them outside that fit, it misses the free energy's thermal part by 12% on average (about 13-fold in a rate at 280 °C), and by far more with bulky ligands, so it's shifted to match a like calculated state where there is one. For a bulky precursor that is bonded or reacting on an insulator's layer, that shift instead comes from fits of ours to how tightly its structure is held, made on about 4,000 calculated states. With each face left out in turn, they miss those states' thermal part by 5% on average (about threefold in a rate at 250 °C). They're less sure in the most crowded states, and at a top that is no saddle. On a conductor's layer the same fits are used, and are less sure, since they were made on insulators. They're corrected there by half of their mean miss on the clean face, for that precursor or else for others. Every site is taken to cover 0.2 nm², to match the calculated one, to ignore its neighbours and to trap each molecule that strikes it while it's empty. Desorption follows from that by detailed balance. “At once” marks a constant over kT/h, about 10¹³ s⁻¹, where this theory fails and no spread is given. A reaction's rate is how fast an unreacted site is converted for good, if that were its only reaction. A product can fall back until its by-product leaves, or until a further step uses it up, which is assumed to take a second. Only the time that a site spends unreacted is counted, so a rate can exceed that step's. A layer's group that leaves as a molecule counts as lost only once it's in the gas. An H atom that splits off an arriving molecule on a metal is assumed not to return. The rate includes the wait for a molecule, so it can't exceed the collisions, and methods that all reach that limit may still differ on the barrier. Tunnelling, other conformers and a weakly bound molecule's free gliding are left out, so the spread isn't the whole error. These are single steps on an ideal face, and not rates of growth.", "celsius": [150, 250, 350], "pressures_Pa": {"precursor": 10, "inhibitor": 100, "co-reactant": 100}}, "surfaces": {"Mo(110)": {"is": "bare Mo(110)", "work_function_eV": {"r²SCAN+rVV10": 4.74}}, "SiO₂": {"is": "amorphous SiO₂ with 4.1 OH per nm²", "note": "This is one patch of 1.5 nm² of one glass, whose sites differ from each other and from other patches'. It has strained small rings, and hollows about 5 Å deep.", "slab's_band_edges_from_the_vacuum_eV": {"r²SCAN+rVV10": {"highest_filled": -8.15, "lowest_empty": -1.93}, "HSE06-D3(BJ)": {"highest_filled": -9.09, "lowest_empty": -1.75}}}}, "precursor_on_the_clean_surfaces": {"Mo(110)": {"cell": "1.12 nm², 64 atoms before the gas, 3×3 k-points and 540 eV", "doubts": ["Some of these results are doubtful; see the notes after them."], "whole_molecule": {"held_by": "9 bonds between its C and the face's Mo, 4 bonds between its Mo and the face's Mo and 5 bonds between its O and the face's Mo", "shortest_distances_Å": {"its C to the face's Mo": 2.02, "its Mo to the face's Mo": 2.69, "its O to the face's Mo": 2.12}, "its_most_stretched_bond": "Mo–C, by 22%", "bader_charge_of_the_bound_molecule_e": -3.18, "binding_energy_eV": {"r²SCAN+rVV10": -5.35, "rev-vdW-DF2": -4.77, "optB88-vdW": -4.51, "spread": "0.84 eV (16%)"}, "vibrations": "calculated", "desorption": {"log10_prefactor_per_second_at_250_C": 20.0, "log10_rate_constant_per_second": {"r²SCAN+rVV10": [-44.3, -32.0, -23.7], "rev-vdW-DF2": [-37.4, -26.4, -19.0], "optB88-vdW": [-34.3, -23.9, -16.9], "spread": [10.0, 8.1, 6.8]}}}, "fastest_reaction_by_r²SCAN+rVV10_at_250_C": {"equation": "Mo(CO)₆ → Mo(CO)₅* + CO*", "doubts": ["Some of these results are doubtful; see the notes after them."], "sort": "scission of its Mo–CO bond", "lengths_at_its_top_Å": {"Mo–C, parting": 2.7}, "bader_charge_of_the_gas's_atoms_at_its_end_e": -3.06, "reaction_energy_eV": {"r²SCAN+rVV10": -5.92, "rev-vdW-DF2": -5.3, "optB88-vdW": -5.03, "spread": "0.89 eV (15%)"}, "vibrations": "calculated", "log10_prefactor_per_second_at_250_C": 12.5, "notes_on_the_results": {"doubts": ["One of its bonds parts where no saddle was located, so its saddle is that of another stage.", "Its reaction energy is that of a lower form of the product, to which no way was calculated."]}}, "notes_on_the_results": {"doubts": ["The bound molecule has a bond far longer than in the gas (Mo–C, by 22%), so it's only loosely called whole."]}}, "SiO₂": {"cell": "1.45 nm², 101 atoms before the gas, 1×1 k-points and 540 eV", "whole_molecule": {"held_by": "2 hydrogen bonds between its O and the face's H", "shortest_distances_Å": {"its O to the face's H": 1.9}, "bader_charge_of_the_bound_molecule_e": 0.0, "binding_energy_eV": {"r²SCAN+rVV10": -0.76, "rev-vdW-DF2": -0.64, "optB88-vdW": -0.95, "HSE06-D3(BJ)": -0.89, "ωB97M-V": -0.78, "spread": "0.31 eV (41%)"}, "vibrations": "calculated", "desorption": {"log10_prefactor_per_second_at_250_C": 17.6, "log10_rate_constant_per_second": {"r²SCAN+rVV10": [9.9, 11.4, 12.3], "rev-vdW-DF2": [11.3, 12.5, "at once"], "optB88-vdW": [7.5, 9.5, 10.8], "HSE06-D3(BJ)": [8.3, 10.1, 11.3], "ωB97M-V": [9.6, 11.1, 12.2], "spread": [3.8, 3.0, null]}}}, "fastest_reaction_by_r²SCAN+rVV10_at_250_C": {"equation": "Mo(CO)₆ → Mo(CO)₅* + CO", "sort": "loss of its CO to the gas", "lengths_at_its_top_Å": {"Mo–C, parting": 3.02, "Mo–O, forming": 2.88}, "reaction_energy_with_the_by_product_in_the_gas_eV": {"r²SCAN+rVV10": 0.25, "rev-vdW-DF2": 0.41, "optB88-vdW": 0.06, "HSE06-D3(BJ)": 0.16, "ωB97M-V": 0.05, "spread": "0.36 eV (144%)"}, "desorption_barrier_of_the_by_product_eV": {"r²SCAN+rVV10": 0.11, "rev-vdW-DF2": 0.09, "optB88-vdW": 0.14, "HSE06-D3(BJ)": 0.12, "ωB97M-V": 0.11, "spread": "0.05 eV (45%)"}, "vibrations": "calculated", "log10_prefactor_per_second_at_250_C": 13.3}}}, "inhibitor_on_the_clean_surfaces": {"Mo(110)": {"cell": "1.12 nm², 64 atoms before the gas, 3×3 k-points and 540 eV", "whole_molecule": {"held_by": "2 bonds between its O and the face's Mo", "shortest_distances_Å": {"its O to the face's Mo": 2.36}, "its_most_stretched_bond": "C–O, by 3%", "bader_charge_of_the_bound_molecule_e": -0.04, "binding_energy_eV": {"r²SCAN+rVV10": -1.08, "rev-vdW-DF2": -0.92, "optB88-vdW": -0.96, "spread": "0.16 eV (15%)"}, "vibrations": "calculated", "desorption": {"log10_prefactor_per_second_at_250_C": 16.7, "log10_rate_constant_per_second": {"r²SCAN+rVV10": [4.9, 7.1, 8.7], "rev-vdW-DF2": [6.8, 8.7, 10.0], "optB88-vdW": [6.4, 8.4, 9.7], "spread": [1.9, 1.6, 1.3]}}}, "fastest_reaction_by_r²SCAN+rVV10_at_250_C": {"equation": "EtOH → OEt* + H*, by O–H scission", "sort": "scission of its O–H bond", "lengths_at_its_top_Å": {"O–H, parting": 1.18}, "bader_charge_of_the_gas's_atoms_at_its_end_e": -1.13, "vibrations": "calculated", "log10_prefactor_per_second_at_250_C": 13.0}, "other_reactions": [{"equation": "EtOH → C₂H₅O* + H*, by C–H scission"}]}, "SiO₂": {"cell": "1.45 nm², 101 atoms before the gas, 1×1 k-points and 540 eV", "whole_molecule": {"held_by": "1 hydrogen bond between its O and the face's H and 1 hydrogen bond between its H and the face's O", "shortest_distances_Å": {"its O to the face's H": 1.59, "its H to the face's O": 1.91}, "bader_charge_of_the_bound_molecule_e": 0.04, "binding_energy_eV": {"r²SCAN+rVV10": -1.0, "rev-vdW-DF2": -0.98, "optB88-vdW": -1.11, "HSE06-D3(BJ)": -1.01, "ωB97M-V": -0.96, "spread": "0.15 eV (15%)"}, "vibrations": "calculated", "desorption": {"log10_prefactor_per_second_at_250_C": 17.0, "log10_rate_constant_per_second": {"r²SCAN+rVV10": [6.3, 8.3, 9.7], "rev-vdW-DF2": [6.5, 8.5, 9.9], "optB88-vdW": [5.0, 7.3, 8.8], "HSE06-D3(BJ)": [6.1, 8.2, 9.6], "ωB97M-V": [6.7, 8.7, 10.0], "spread": [1.7, 1.4, 1.2]}}}, "fastest_reaction_by_r²SCAN+rVV10_at_250_C": {"equation": "OH* + EtOH → OEt* + H₂O", "doubts": ["Some of these results are doubtful; see the notes after them."], "sort": "condensation of its O–H with the face's O–H group", "lengths_at_its_top_Å": {"O–H, parting": 1.16, "Si–O, forming": 1.79, "H–O, forming": 1.18}, "reaction_energy_with_the_by_product_in_the_gas_eV": {"r²SCAN+rVV10": -0.16, "rev-vdW-DF2": -0.16, "optB88-vdW": -0.21, "HSE06-D3(BJ)": -0.16, "ωB97M-V": -0.19, "spread": "0.05 eV (31%)"}, "desorption_barrier_of_the_by_product_eV": "The products lie under 0.1 eV higher apart than where the path ended, which may be a strained state.", "vibrations": "calculated", "log10_prefactor_per_second_at_250_C": 11.5, "notes_on_the_results": {"doubts": ["A stretch of its way has no located saddle, and a higher one may lie there.", "One of its bonds parts where no saddle was located, so its saddle is that of another stage."]}}, "other_reactions": [{"equation": "EtOH → OEt* + H*, by O–H scission, opening one of the face's Si–O bonds", "notes_on_the_results": {"doubts": ["At 250 °C its product mostly falls back.", "A path with a saddle 0.37 eV lower was passed over, for its poorer product or its other stages."]}}]}}, "inhibitor_layers": {"Mo(110)": {"form": "a layer of C₂H₅O from EtOH, held by O–Mo bonds (EtOH → C₂H₅O* + ½ H₂)", "molecules_in_the_cell": 9, "molecules_per_nm2": 5.9, "height_Å": 4.6, "bonds_to_the_face": {"O–Mo": {"for_each_molecule": 2.9, "mean_Å": 2.21}}, "share_of_the_face_hidden_from_above": 0.95, "widest_opening_from_above_Å": 1.1, "widest_opening_with_one_missing_Å": 2.2, "energy_of_adding_the_first_eV": {"r²SCAN+rVV10": -2.02, "rev-vdW-DF2": -1.87, "optB88-vdW": -1.95, "spread": "0.15 eV (7%)"}, "loss_by_heat": {"equation": "C₂H₅O* → C₂H₅* + O*", "doubts": ["Some of these results are doubtful; see the notes after them."], "reaction_energy_eV": {"r²SCAN+rVV10": -0.83, "rev-vdW-DF2": -0.69, "optB88-vdW": -0.66, "spread": "0.17 eV (20%)"}, "vibrations": "calculated and estimated", "log10_rate_of_crossing_its_top_per_molecule_per_second": {"r²SCAN+rVV10": [2.5, 4.6, 6.1], "rev-vdW-DF2": [3.3, 5.2, 6.6], "optB88-vdW": [3.4, 5.3, 6.6], "spread": [0.9, 0.7, 0.5]}, "notes_on_the_results": {"doubts": ["In C₂H₅O* → C₂H₅* + O* nothing was followed to the gas. Its products were reached by no joined path, and may still lie far above their lowest places. So the molecule may decompose nearly as fast as it crosses that top.", "Its reaction energy is that of a lower form of the product, to which no way was calculated.", "The layer is crowded, in that its weakest molecule gains 1.0 eV less than a lone one in r²SCAN+rVV10. Any one molecule's loss can relieve that, so a fast loss may only thin the layer."]}}}, "SiO₂": {"form": "a layer of C₂H₅O from EtOH, held by O–Si bonds, in place of some of the face's OH (EtOH + OH* → C₂H₅O* + H₂O)", "molecules_in_the_cell": 5, "molecules_per_nm2": 3.4, "height_Å": 2.1, "bonds_to_the_face": {"O–Si": {"for_each_molecule": 1.0, "mean_Å": 1.61}}, "hydrogen_bonds": {"the face's O–H to its O": {"for_each_molecule": 0.2, "mean_Å": 2.04}}, "share_of_the_face_hidden_from_above": 0.62, "widest_opening_from_above_Å": 4.2, "widest_opening_with_one_missing_Å": 4.8, "face's_protons_left_in_the_cell": {"O–H": 1}, "energy_of_adding_the_first_eV": {"r²SCAN+rVV10": -0.2, "rev-vdW-DF2": -0.21, "optB88-vdW": -0.29, "HSE06-D3(BJ)": -0.23, "ωB97M-V": -0.24, "spread": "0.09 eV (45%)"}, "loss_by_heat": {"equation": "C₂H₅O* + H* → EtOH", "doubts": ["Some of these results are doubtful; see the notes after them."], "reaction_energy_with_the_by_product_in_the_gas_eV": {"r²SCAN+rVV10": 2.22, "rev-vdW-DF2": 2.04, "optB88-vdW": 2.22, "HSE06-D3(BJ)": 2.13, "ωB97M-V": 2.23, "spread": "0.19 eV (9%)"}, "vibrations": "calculated", "log10_rate_per_molecule_per_second": {"r²SCAN+rVV10": [-8.2, -3.4, -0.4], "rev-vdW-DF2": [-6.0, -1.8, 0.8], "optB88-vdW": [-8.2, -3.4, -0.2], "HSE06-D3(BJ)": [-7.1, -2.7, 0.0], "ωB97M-V": [-8.3, -3.6, -0.7], "spread": [2.3, 1.8, 1.5]}, "notes_on_the_results": {"doubts": ["Another proposed path, which might be lower, came to nothing in DFT.", "The step C₂H₅O* + H* → EtOH uses up a cell's 1 remaining acidic H, so by itself it can take at most 1 of its 5 molecules, and only thins the layer."]}}, "loss_by_H₂": {"equation": "C₂H₅O* + H₂ → EtOH + H*", "doubts": ["Some of these results are doubtful; see the notes after them."], "reaction_energy_with_the_by_product_in_the_gas_eV": {"r²SCAN+rVV10": 1.33, "rev-vdW-DF2": 1.22, "HSE06-D3(BJ)": 1.21, "ωB97M-V": 1.31}, "vibrations": "calculated", "log10_rate_per_molecule_per_second": {"r²SCAN+rVV10": [-22.4, -17.4, -14.0], "rev-vdW-DF2": [-21.8, -16.9, -13.6], "optB88-vdW": [-22.5, -17.4, -14.0], "HSE06-D3(BJ)": [-22.2, -17.2, -13.8], "ωB97M-V": [-23.6, -18.4, -14.8], "spread": [1.8, 1.5, 1.2]}, "notes_on_the_results": {"doubts": ["One of its bonds parts where no saddle was located, so its saddle is that of another stage."]}}, "notes_on_the_results": {"doubts": ["By r²SCAN+rVV10 this form wouldn't be taken up in 100 s at 100 Pa and then stay for a second, between 100 and 300 °C, so the layer may not form."]}}}, "precursor_on_a_full_layer": {"Mo(110)": {"note": "These take the layer as given, though r²SCAN+rVV10 doesn't show it to stay at 150 or 250 or 350 °C.", "cell": "1.54 nm², with 160 atoms in the slab and its layer, 2×2 k-points and a cutoff of 540 eV", "not_searched": ["The products of scission of its Mo–CO bond didn't keep their bonds as DFT relaxed them."], "whole_molecule": {"held_by": "no bond or hydrogen bond, going by distances", "shortest_distances_Å": {"its C to an inhibitor's H": 2.65}, "height_of_its_Mo_above_the_undisturbed_layer's_highest_heavy_atom_Å": 3.6, "bader_charge_of_the_bound_molecule_e": -0.14, "binding_energy_eV": {"r²SCAN+rVV10": -0.39, "rev-vdW-DF2": -0.37, "optB88-vdW": -0.57, "spread": "0.20 eV (51%)"}, "vibrations": "estimated", "desorption": {"log10_rate_constant_per_second": {"r²SCAN+rVV10": ["at once", "at once", "at once"], "rev-vdW-DF2": ["at once", "at once", "at once"], "optB88-vdW": [10.9, 12.0, 12.7]}}}}, "SiO₂": "It wasn't calculated, since this layer isn't shown to stay at any of these temperatures, by any of the methods."}, "precursor_on_a_layer_with_one_molecule_missing": {"Mo(110)": {"note": "These take the layer as given, though r²SCAN+rVV10 doesn't show it to stay at 150 or 250 or 350 °C.", "cell": "1.54 nm², with 152 atoms in the slab and its layer, 2×2 k-points and a cutoff of 540 eV", "doubts": ["Some of these results are doubtful; see the notes after them."], "not_searched": ["The products of scission of its Mo–CO bond didn't keep their bonds as DFT relaxed them."], "whole_molecule": {"held_by": "bonding of its C to the face's Mo, bonding of its O to the face's Mo and bonding of its Mo to the face's Mo", "shortest_distances_Å": {"its C to the face's Mo": 2.05}, "height_of_its_Mo_above_the_undisturbed_layer's_highest_heavy_atom_Å": -1.2, "bader_charge_of_the_bound_molecule_e": -3.94, "binding_energy_eV": {"r²SCAN+rVV10": -3.69, "rev-vdW-DF2": -2.96, "optB88-vdW": -2.77, "spread": "0.92 eV (25%)"}, "vibrations": "estimated", "desorption": {"log10_prefactor_per_second_at_250_C": 21.0, "log10_rate_constant_per_second": {"r²SCAN+rVV10": [-22.3, -14.0, -8.4], "rev-vdW-DF2": [-13.6, -7.0, -2.5], "optB88-vdW": [-11.3, -5.1, -0.9], "spread": [11.0, 8.9, 7.5]}}}, "notes_on_the_results": {"doubts": ["It counts as whole here, but has taken so much charge from the surface that it has all but reacted.", "The search met a form of the layer that lies 0.16 eV below the one that it was given, and its energies count from that.", "The search moved inhibitors by up to 1.8 Å across the face, and the energies include that. No barrier to those moves was calculated, so the layer may block more than this shows."]}}, "SiO₂": "It wasn't calculated, since this layer isn't shown to stay at any of these temperatures, by any of the methods."}, "comparison": {"about": "These are calculated steps on ideal slabs, and no forecast of whether or where a film grows, even where the methods agree. A rule that we built on such steps called 22 of 50 published cases of selective deposition rightly (44%), where always saying “no selectivity” gets 25. What follows comes from the same states as the rates above. The precursor's uptake is how often an empty site gains it for at least a second. Where the bound molecule stays that long, every collision is assumed to count, less any that a calculated saddle before that state turns back. Otherwise it's the collisions times the chance of its likeliest reaction that leaves its central atom there. It has a range where a product can fall back or carry that atom off, or where the whole molecule, if it ignored its neighbours, would fill most sites but leaves within a second, as the further step that uses that state up takes a second or no time. Where r²SCAN+rVV10 has a by-product leave within that second, its calculated exit is the further step, and gives no range. By our own criterion the inhibitor stays where a lone molecule takes the layer's form within 100 s at 100 Pa, and then can't return to the gas within a second. A form that loses an H to a metal, or an acidic one to a bare metallic nitride's N or a metal's adsorbed O (whose hop to the metal is assumed), stays instead unless it's over 0.2 eV uphill in free energy, with that H adsorbed or gone as H₂ at 0.1 Pa, and always where we lack the H's energy. The layer is then taken to be complete, unless heat removes one of its molecules, or takes one over the top of a scission on a metal (other than a β hydrogen's), within a second, which may only thin it, and the precursor then has no rate. Nor has it where a form that wouldn't last crosses such a top, or loses one of two fragments other than H, sooner than it returns to the gas. Otherwise, where no form stays the surface is taken to be clean, though a few molecules may still break there, and where only another form does, whose layer wasn't calculated, the precursor has no rate. A layer is full by our own cut-off on what a further molecule gains, and a missing molecule's site is as it was before the inhibitor came. Further bonds, cross-links and reactions of a molecule's leftover ligands are left out, and only a few sorts of loss were searched. A form that has given off a by-product is assumed not to return, though on a hydroxylated oxide it might, by taking a neighbouring OH's proton.", "the_inhibitor's_fate": {"Mo(110)": {"r²SCAN+rVV10": ["thins or decomposes", "thins or decomposes", "thins or decomposes"], "rev-vdW-DF2": ["thins or decomposes", "thins or decomposes", "thins or decomposes"], "optB88-vdW": ["thins or decomposes", "thins or decomposes", "thins or decomposes"]}, "SiO₂": {"r²SCAN+rVV10": ["reacts too slowly to stay", "reacts too slowly to stay", "reacts too slowly to stay"], "rev-vdW-DF2": ["reacts too slowly to stay", "reacts too slowly to stay", "reacts too slowly to stay"], "optB88-vdW": ["reacts too slowly to stay", "reacts too slowly to stay", "reacts too slowly to stay"], "HSE06-D3(BJ)": ["reacts too slowly to stay", "reacts too slowly to stay", "reacts too slowly to stay"], "ωB97M-V": ["reacts too slowly to stay", "reacts too slowly to stay", "reacts too slowly to stay"]}}, "log10_of_the_precursor's_uptake_on_Mo(110)_over_that_on_SiO₂": {"without the inhibitor": {"r²SCAN+rVV10": [9.9, 8.8, 8.1], "rev-vdW-DF2": [11.6, 10.3, 9.3], "optB88-vdW": [7.1, 6.6, 6.2], "spread": [4.5, 3.7, 3.1]}}, "at_250_C": {"the inhibitor": "By r²SCAN+rVV10, on Mo(110) the inhibitor thins or decomposes, and on SiO₂ it reacts too slowly to stay. On Mo(110) heat breaks up a better-held molecule of the layer in very roughly 10^-5 s (C₂H₅O* → C₂H₅* + O*, -0.8 eV), though its fragments may rejoin. What that leaves can differ from the calculated gap. On SiO₂ the inhibitor would react in about 10^2.5 s, so a longer dose or a slightly lower barrier would leave some of it.", "without the inhibitor": "By r²SCAN+rVV10, on Mo(110) the precursor binds by 5.4 eV and stays, and is assumed to be taken up at every collision, which is an upper limit, as any barrier on its way in is left out. On Mo(110) its bound state already has a bond far longer than in the gas, and so is partly reacted. On SiO₂ the precursor is taken up by reacting (Mo(CO)₆ → Mo(CO)₅* + CO), at about 10^-5 s⁻¹. Its calculated uptake is at least tenfold faster on Mo(110) by all 3 methods."}}, "run_times": {"about": "Measured hours of all the calculations that this pair draws on, most of which other records share. A card is a GPU.", "programs": ["dft", "dft", "PET-MAD-S 1.6.0", "simple-dftd3 1.7"], "r²SCAN+rVV10": {"core_hours": 1302.59}, "rev-vdW-DF2": {"core_hours": 158.36}, "optB88-vdW": {"core_hours": 172.65}, "HSE06-D3(BJ)": {"core_hours": 0.34, "card_hours": 0.13}, "ωB97M-V": {"core_hours": 0.93, "card_hours": 0.26}, "searches, and other runs": {"core_hours": 685.25, "card_hours": 0.23}}}